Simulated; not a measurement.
{"formula": "CaAlAsO", "space_group": "P6_3mc", "property": "band gap under pressure", "method": {"name": "r²SCAN, from cells of slightly less and more volume with the shape and atoms relaxed, at 0 K", "program": "dft", "known_error": "In our tests of r²SCAN on nine mostly stiff crystals without moments, the gap's dE/d ln V was on average 1.0 eV from the measured one and its dE/dP 7 meV per GPa, though a soft crystal's error per GPa can be many times that."}, "notes": ["The remaining notes are on the crystal's structure and ground state.", "The gap in r²SCAN is typically 20 to 30% too narrow, by our tests."], "caution": "Some of these results are doubtful; see the notes after them.", "structure": {"cell": {"a": 3.898, "c": 11.277}, "sites": [["Ca", "2b", "1/3", "2/3", 0], ["Al", "2a", 0, 0, 0.2195], ["As", "2b", "1/3", "2/3", 0.3025], ["O", "2a", 0, 0, 0.0642]], "relaxed_in": "r²SCAN", "starting_structure": "a calculated one from the Alexandria database"}, "values": {"gap_slope_with_pressure_meV_per_GPa": -2.1, "gap_slope_with_log_volume_eV": 0.16, "least_direct_gap_slope_with_log_volume_eV": -4.49, "hydrostatic_bulk_modulus_GPa": 73.6}, "ground_state": {"method": "r²SCAN", "program": "dft", "energy_above_hull_meV_per_atom": 44, "band_gap_eV": 2.54, "magnetic_order": "none"}, "notes_on_the_results": {"notes": ["With 2% less and more volume (steps of 0.02 in ln V), and the shape and atoms relaxed, the pressure changes by +1.54 and −1.41 GPa, which is a bulk modulus of 73.6 GPa. Each 1% of volume changes a by 0.29% and c by 0.43%.", "The r²SCAN gap changes by −3 meV when squeezed and by +3 meV when stretched, so dE/d ln V is 0.16 eV and dE/dP is −2.1 meV per GPa.", "The least direct gap changes by +87 meV when squeezed and by −93 meV when stretched, so its dE/d ln V is −4.49 eV and its dE/dP is 61.0 meV per GPa.", "A slope of under 1 eV in the volume is within the method's error, so even its sign is unsure."]}, "run_times": {"this_property": ["r²SCAN relaxation in a fixed cell, 5 runs (8 atoms, 400 k-points): from 16 s (1 step) to 40 s (4 steps) on 4 vCPUs (AMD EPYC), summing to 2.2 min.", "r²SCAN single point with band energies, 3 runs (8 atoms, 72 k-points, bands at 38 k-points): 10 to 12 s each on 4 vCPUs (AMD EPYC), summing to 33 s.", "Together these used 11 vCPU-minutes."]}}